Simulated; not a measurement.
{"formula": "C9H10N4O2S", "space_group": "P-1", "property": "effective masses", "method": {"name": "r²SCAN+rVV10 without spin–orbit coupling or phonons, as the bare bands' conductivity masses, averaged over each edge's carriers at 300 K", "program": "The DFT code and BoltzTraP2 26.3.1"}, "notes": ["A carrier's mass is the harmonic mean over directions.", "The distance to the next band is the least at one k-point, among the states within 0.1 eV of the edge.", "Coordinates of k are in the reciprocal axes of the conventional cell."], "caution": "The crystal's structure or ground state is in some doubt; see the notes after the results.", "values": {"electron_mass_mₑ": 9.2, "electron_masses_by_direction_mₑ": {"at 4° from [1−11]": 4.0, "at 5° from [1−1−1]": 20, "at 20° from [11−1]": 34}, "electron_density_of_states_mass_mₑ": 11, "effective_density_of_conduction_states_at_300_K_per_cm3": 8.8e+20, "conduction_bottom_at": "near k = (0.25, 0.61, 0.34)", "distance_to_the_next_conduction_band_eV": 0.1, "hole_mass_mₑ": 3.5, "hole_masses_by_direction_mₑ": {"at 11° from [1−11]": 2.2, "at 24° from a": 2.7, "at 7° from [1−1−1]": 26}, "hole_density_of_states_mass_mₑ": 4.8, "effective_density_of_valence_states_at_300_K_per_cm3": 2.6e+20, "valence_top_at": "zone-boundary point k = (0, 0.5, 0.5)", "distance_to_the_next_valence_band_eV": 0.04}, "structure": {"cell": {"a": 7.315, "b": 9.193, "c": 8.997, "alpha": 62.19, "beta": 73.93, "gamma": 68.46}, "sites": [["C", "2i", 0.1312, 0.2269, 0.4784], ["C", "2i", 0.1684, 0.1964, 0.9119], ["C", "2i", 0.1919, 0.4891, 0.8283], ["C", "2i", 0.2067, 0.0247, 0.0169], ["C", "2i", 0.229, 0.3069, 0.9435], ["C", "2i", 0.3063, 0.5942, 0.8287], ["C", "2i", 0.302, 0.9617, 0.1578], ["C", "2i", 0.3296, 0.2383, 0.0841], ["C", "2i", 0.3655, 0.0663, 0.1926], ["H", "2i", 0.0752, 0.8008, 0.612], ["H", "2i", 0.0951, 0.2459, 0.8019], ["H", "2i", 0.1671, 0.9386, 0.9891], ["H", "2i", 0.1843, 0.461, 0.3759], ["H", "2i", 0.3424, 0.6846, 0.7004], ["H", "2i", 0.2215, 0.6676, 0.9053], ["H", "2i", 0.3321, 0.2956, 0.5293], ["H", "2i", 0.3774, 0.32, 0.1123], ["H", "2i", 0.4419, 0.0148, 0.3014], ["H", "2i", 0.4457, 0.5128, 0.879], ["O", "2i", 0.2683, 0.6947, 0.2396], ["O", "2i", 0.4242, 0.7238, 0.3919], ["N", "2i", 0.0148, 0.7122, 0.62], ["N", "2i", 0.0577, 0.547, 0.7305], ["N", "2i", 0.2231, 0.3368, 0.4585], ["N", "2i", 0.3344, 0.7826, 0.2697], ["S", "2i", 0.1881, 0.0202, 0.617]], "relaxed_in": "r²SCAN+rVV10", "starting_structure": "a measured one from the Crystallography Open Database"}, "ground_state": {"method": "r²SCAN+rVV10", "program": "dft", "energy_above_hull_meV_per_atom": 324, "magnetic_order": "none"}, "notes_on_the_results": {"notes": ["The remaining notes are on the crystal's structure and ground state.", "Its volume ends 8% smaller than in the measured structure from which it began. The calculation leaves out thermal and zero-point expansion.", "In our tests on crystals of molecules, so narrow a gap in r²SCAN+rVV10 was typically 25 to 40% narrower than HSE06's, which may itself be too narrow."], "on_the_method": {"known_error": "We have no test on crystals of molecules or on bands as narrow as its electrons' and holes', whose masses depend strongly on the functional, and whose real carriers often hop as small polarons."}}, "run_times": {"this_property": ["r²SCAN+rVV10 single point with band energies, 6 runs (52 atoms, 24 k-points): from 7 s (bands at 1 k-point) to 37 s (bands at 320 k-points) on 16 vCPUs, summing to 2.5 min.", "BoltzTraP2, band interpolation and Boltzmann transport (52 atoms, 5 bands, 591 irreducible k-points): 7 s on 4 vCPUs (AMD EPYC).", "Together these used 41 vCPU-minutes."]}}